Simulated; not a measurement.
{"series": "Si2H6* → SiH3SiH2* + H* on tetragonal MoSi₂(112)", "what_changes": "the layer that covers the face", "about": "These values are gathered from the members' own records, and the series may have further members that aren't given here. A pair of members is compared in the methods that have both. The methods disagree on it if two put it in opposite orders, each by more than any stated margin, and it's otherwise too close to tell if one is within that margin. Signs are counted likewise. A percentage is null where the mean size is within the margin. Agreement between methods doesn't show that they're right.", "quantities": [{"quantity": "the top above the free molecule, in eV", "methods_and_checks": ["Plane-wave PAW DFT. rev-vdW-DF2 made the structures and vibrations, from starts that learned potentials proposed, and r²SCAN+rVV10, optB88-vdW and RPBE are single points on those structures. optB88-vdW is close kin to rev-vdW-DF2, so their agreement shows little. RPBE has no dispersion, so it binds large fragments too weakly, to the slab and to each other. A star marks what is adsorbed. Energies are electronic, with no zero-point energy unless they say so. PET-MAD ran with D3 dispersion. A covered cell keeps its whole layer, and no barrier to getting through that is counted. Against 15 barriers of small molecules on Ru, Rh, Ir and NiAl, derived from measurements (three are those of functionals that match molecular beams, one of them RPBE), the mean absolute error was 0.41 eV (46% of the mean size) in rev-vdW-DF2, 0.50 (55%) in r²SCAN+rVV10, 0.35 (39%) in optB88-vdW and 0.16 (18%) in RPBE. On average rev-vdW-DF2 put the 7 from the gas 0.56 eV (77%) too low, the 5 splittings on the surface 0.29 eV (31%) too low and the 3 recombinations 0.28 eV (22%) too high. In rev-vdW-DF2, 29 differences between them of over 0.2 eV (0.87 on average) were 58% off, and 86% had the right sign. So rev-vdW-DF2 missed our pass mark (0.2 eV and 25%, with differences under 50% off and 85% right in sign). RPBE met it. Trends between faces are barely tested. No measured case had a halogen, a precursor or a large ligand, or was on Mo or a silicide. That check is of clean faces. Among spectators only two values were checked, water's binding among O on Ru and CO's barrier to burning among O on Rh (with 0.44 of a layer, against the measured 0.5), and the mean absolute error was 0.18 eV (20% of the mean size) in rev-vdW-DF2, 0.33 (37%) in r²SCAN+rVV10, 0.18 (21%) in optB88-vdW and 0.27 (30%) in RPBE. These are too few for a pass."], "members": [{"member": "none", "rev-vdW-DF2": 0.03, "r²SCAN+rVV10": 0.05, "optB88-vdW": 0.03, "RPBE": 0.68}, {"member": "C6H6*, 3 in the cell, or 1.8 a nm² (C6H6 is benzene, C6H6)", "note": "The reactants are still whole on both sides of this saddle, so it only changes how they're bound. Its own record lists doubts.", "rev-vdW-DF2": -0.15, "r²SCAN+rVV10": -0.08, "optB88-vdW": -0.18, "RPBE": 0.81}, {"member": "(CH3)3CN*, 4 in the cell, or 2.4 a nm²", "rev-vdW-DF2": 0.43, "r²SCAN+rVV10": 0.41, "RPBE": 1.53}, {"member": "(Cp)*, 6 in the cell, or 3.6 a nm² (Cp is cyclopentadienyl, C5H5)", "note": "Its own record lists doubts. ", "rev-vdW-DF2": 0.81, "r²SCAN+rVV10": 0.87, "optB88-vdW": 0.74, "RPBE": 1.83}, {"member": "N(CH3)2*, 5 in the cell, or 4.0 a nm²", "note": "The saddle's mode hardly changes the reacting Si–H distance, so it's mainly another motion, such as a turn, a slide or an approach to the slab. Its own record lists doubts.", "rev-vdW-DF2": 0.69, "r²SCAN+rVV10": 0.63, "optB88-vdW": 0.64, "RPBE": 2.24}, {"member": "PF3*, 5 in the cell, or 4.0 a nm²", "note": "Its own record lists doubts. ", "r²SCAN+rVV10": -0.08, "optB88-vdW": -0.08, "RPBE": 0.9}, {"member": "Cl*, 6 in the cell, or 4.8 a nm²", "note": "On the lowest proposed path DFT couldn't converge this step's saddle, so the barrier is only an estimate, which may be too high or too low. Its own record lists doubts. ", "r²SCAN+rVV10": -0.08, "optB88-vdW": 0.02, "RPBE": 1.46}, {"member": "I*, 7 in the cell, or 5.6 a nm²", "note": "Its own record lists doubts. ", "rev-vdW-DF2": 0.4, "r²SCAN+rVV10": 0.33, "optB88-vdW": 0.49, "RPBE": 1.91}, {"member": "Br*, 8 in the cell, or 6.5 a nm²", "note": "Its own record lists doubts. ", "rev-vdW-DF2": 0.56, "r²SCAN+rVV10": 0.49, "optB88-vdW": 0.53, "RPBE": 2.12}, {"member": "Cl*, 10 in the cell, or 8.1 a nm²", "note": "Its own record lists doubts. ", "r²SCAN+rVV10": 0.41, "optB88-vdW": 0.43, "RPBE": 1.64}, {"member": "O*, 15 in the cell, or 12.1 a nm²", "note": "Its own record lists doubts. ", "rev-vdW-DF2": 0.54, "r²SCAN+rVV10": 0.48, "optB88-vdW": 0.52, "RPBE": 1.29}, {"member": "F*, 21 in the cell, or 16.9 a nm²", "note": "Its own record lists doubts. ", "rev-vdW-DF2": 0.99, "r²SCAN+rVV10": 0.79, "optB88-vdW": 0.85, "RPBE": 2.05}, {"member": "Si*, 21 in the cell, or 16.9 a nm²", "note": "Its own record lists doubts. ", "rev-vdW-DF2": -0.11, "r²SCAN+rVV10": -0.03, "optB88-vdW": -0.18, "RPBE": 0.73}, {"member": "Mo*, 24 in the cell, or 19.4 a nm²", "note": "On the lowest proposed path DFT couldn't converge this step's saddle, so the barrier is only an estimate, which may be too high or too low. Its own record lists doubts. ", "rev-vdW-DF2": -3.25, "r²SCAN+rVV10": -3.48, "optB88-vdW": -3.15, "RPBE": -2.65}]}]}